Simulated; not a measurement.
{"formula": "CuP2O6", "space_group": "C2/c", "property": "pair of antisites", "of": {"defect": "O and P on each other's sites", "ends_as": "another defect, in which an exchanged atom lies far from the site that it was given", "charge": 0}, "method": {"name": "r²SCAN supercell, relaxed in a fixed cell", "program": "dft", "known_error": "It wasn't checked against measurement; in our tests larger cells changed it by up to 0.52 eV, and may change it by more where the two atoms aren't neighbours or leave their sites."}, "notes": ["Two nearby atoms of unlike elements, from among O and P, were exchanged in an antiferromagnetic supercell of 108 atoms that repeats every 9.5 Å, and all atoms were relaxed in the fixed cell.", "Only the neutral defect was calculated, though in a crystal with a gap a charged one may cost less.", "An element's sites are numbered in the order in which the structure lists them.", "The remaining notes are on the crystal's structure and ground state.", "r²SCAN can choose the wrong magnetic order, or give one to a crystal that really has none."], "caution": "Some of these results are doubtful; see the notes after them.", "structure": {"cell": {"a": 12.777, "b": 8.054, "c": 9.526, "beta": 118.61}, "sites": [["Cu", "4c", 0.25, 0.25, 0], ["Cu", "4e", 0, 0.5544, 0.25], ["P", "8f", 0.0113, 0.2432, 0.4769], ["P", "8f", 0.1865, 0.0052, 0.1959], ["O", "8f", 0.0364, 0.2674, 0.9078], ["O", "8f", 0.0451, 0.3882, 0.4127], ["O", "8f", 0.0823, 0.1329, 0.1685], ["O", "8f", 0.125, 0.1245, 0.5528], ["O", "8f", 0.2196, 0.4078, 0.8284], ["O", "8f", 0.2263, 0.0705, 0.8542]], "relaxed_in": "r²SCAN", "starting_structure": "a measured one from the Crystallography Open Database"}, "values": {"energy_to_exchange_two_nearby_atoms_eV": 6.65}, "ground_state": {"method": "r²SCAN", "program": "dft", "energy_above_hull_meV_per_atom": 0, "magnetic_order": "antiferromagnetic", "kind_of_order_is_decided_in_this_method": false}, "notes_on_the_results": {"notes": ["Those differ slightly, which adds to the error of any difference between the runs, and can by itself fail a check.", "The cheapest pair that stays exchanged is O4–P1 (1.59 Å), whose exchange takes 6.65 eV.", "The exchanged P ends 0.8 Å and the exchanged O ends 0.8 Å from the site that it was given, so the energy is that of what the swap turns into, and not of a plain pair of antisites. The distances that shorten by 0.4 Å or more, to under 3.6 Å, are 1 O–P from 2.46 to 1.46 Å, 1 O–P from 2.47 to 1.60 Å, 1 Cu–O from 3.13 to 2.61 Å, 1 P–P from 3.65 to 3.09 Å, 1 Cu–P from 4.29 to 3.53 Å, 1 O–P from 3.70 to 3.05 Å and 17 more, which may include new bonds. In all, 3 O and 1 P move by 0.7 to 1.7 Å.", "The crystal's gap in r²SCAN is 1.70 eV, and the swap leaves 1.0 electrons in it, about 0.6 eV above the valence band, and 1.0 empty states in it, about 0.8 eV above the valence band. Further filled levels lie up to about 0.3 eV above the valence band.", "A learned potential (PET-OMat) gave DFT its first guesses, and found no other low minimum by pushing the atoms around this pair, leaving aside any in which it goes back. Also relaxed: another O4–P1 (1.59 Å), at the same energy; O6–P2 (3.57 Å) from a pushed guess, 3.71 eV higher; O6–P2 (3.57 Å) from its first guess, 3.78 eV higher; another O6–P2 (3.57 Å), 3.78 eV higher; O3–P1 (1.60 Å), 4.85 eV higher; another O3–P1 (1.60 Å), 4.85 eV higher; O4–P2 (1.59 Å), 5.61 eV higher; O1–P2 (3.26 Å), 8.46 eV higher; O1–P2 (4.03 Å), 8.87 eV higher; another O1–P2 (4.03 Å), 8.99 eV higher; another O1–P2 (3.26 Å), 9.25 eV higher; O2–P2 (4.14 Å), 10.03 eV higher; and 1 more. The calculation didn't finish for O1–P2 (3.35 Å), which might be lower. O5–P2 (1.50 Å), another O5–P2 (1.50 Å), O2–P1 (1.48 Å), another O2–P1 (1.48 Å), O3–P2 (1.60 Å), another O3–P2 (1.60 Å), O6–P2 (1.47 Å), another O6–P2 (1.47 Å), O1–P1 (1.50 Å), another O1–P1 (1.50 Å), another O4–P2 (1.59 Å) and another O1–P2 (3.35 Å) don't count, since on relaxing one of the two atoms goes back to its own site. But the exchange of O5–P2 (1.50 Å) then leaves another defect, with an atom of O 1.1 Å from the nearest O site. That takes only about 5.7 eV, on the relaxation's k-points and with no further check, so the crystal may disorder more easily than its swap suggests. Further pairs were relaxed only with that potential, which puts O3–P1 (3.58 Å), another O3–P1 (3.58 Å), O3–P1 (3.43 Å) and 79 more higher, though it can misrank them. The relaxation kept any symmetry that the pair has, which may be all that stops its atoms from going back.", "The remaining notes are on the crystal's structure and ground state.", "The magnetic order is undecided, since the lowest states are too close to rank with confidence.", "The gap depends on the order: in r²SCAN and on the same k-points, another state, with a net moment of 0.5 μB per formula unit, has a gap that is 0.06 eV narrower.", "Without a U, the gap in r²SCAN of a compound with moments on an open d shell can be several times too narrow."]}, "run_times": {"this_property": ["The learned potential PET-OMat, relaxations of a supercell with an antisite pair, 2 runs (108 atoms): 13 min (28 defect positions) and 24 min (80 defect positions) on 16 vCPUs (AMD EPYC).", "r²SCAN relaxation in a fixed cell, 25 runs (108 atoms, 6 k-points, spin-polarised): from 93 s (7 steps) to 7.7 min (34 steps) on 16 vCPUs (AMD EPYC), summing to 1.8 h.", "r²SCAN single point, 12 runs (spin-polarised): from 21 s (36 atoms, 18 k-points) to 2.4 min (108 atoms, 16 k-points) on 16 vCPUs (AMD EPYC), summing to 17 min.", "r²SCAN relaxation in a fixed cell, with its SCF unconverged, 2 runs (108 atoms, 6 k-points, spin-polarised): 41 min (4 steps) and 47 min (12 steps) on 16 vCPUs (AMD EPYC).", "r²SCAN relaxation in a fixed cell (108 atoms, 6 k-points, spin-polarised, 28 steps): 2.3 h on 32 vCPUs (AMD EPYC).", "r²SCAN relaxation in a fixed cell, 2 runs (108 atoms, 6 k-points, spin-polarised): 89 min (39 steps) and 91 min (43 steps) on 16 vCPUs (AMD EPYC).", "r²SCAN relaxation in a fixed cell, unfinished (108 atoms, 6 k-points, spin-polarised): 5.0 h on 32 vCPUs (AMD EPYC).", "Together these used 350 vCPU-hours.", "Its runs, timed or not, include those on the perfect crystal."]}}